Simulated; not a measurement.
{"formula": "HfVRh4Zn2", "space_group": "P4/mmm", "property": "relaxed structure and formation energy", "method": {"name": "r²SCAN", "program": "dft", "known_error": "On magnetic metals in our tests, it missed measured formation enthalpies by 0.08 eV per atom and volumes by 2% on average. Its competing phases and elements may have used any of our builds. Put on one zero, their energies agreed within 0.13 meV per atom in nine of ten, but about one magnetic run in fifty ended in another state."}, "notes": ["A learned potential took the relaxation's first steps, and DFT finished it. No distortion of lower symmetry was looked for, except any that an order of spins or orbitals brings, so the crystal may be unstable against one.", "The values with spin–orbit coupling rest on a further run, with no atom moved and the spins started along c. All the others leave it out.", "The hull is built from a list of measured and predicted phases of these elements, in the same method. Most of those were relaxed by a learned potential and then loosely by DFT, which in a few left the potential's cell as it was.", "In our tests the cohesive energies of 22 transition metals missed by 0.4 eV per atom on average, and a compound carries its elements' errors in proportion.", "The states at the Fermi level are averaged over about 0.1 eV.", "A label such as Zn1 counts that element's sites, in the structure's order.", "Our list of phases has no other structure of this formula, so none was compared.", "r²SCAN can give a metal moments that are too large, or that the real one lacks, and can choose the wrong order."], "caution": "Some of these results are doubtful; see the notes after them.", "values": {"formation_energy_eV_per_atom": -0.689, "energy_above_hull_meV_per_atom": 16, "cohesive_energy_eV_per_atom": 5.16, "band_gap_eV": 0.0, "states_at_fermi_level_per_eV_per_atom": 0.42, "unenhanced_sommerfeld_coefficient_mJ_per_K2_per_mol_of_atoms": 0.99, "density_g_per_cm3": 11.25, "volume_Å3_per_atom": 14.24, "magnetic_order": "ferromagnetic", "kind_of_order_is_decided_in_this_method": false, "net_moment_μB_per_formula_unit": 0.88, "formation_energy_with_spin_orbit_eV_per_atom": -0.69, "band_gap_with_spin_orbit_eV": 0.0, "states_at_fermi_level_with_spin_orbit_per_eV_per_atom": 0.43, "dimensions_of_bonding": 3, "is_polar": false, "nearest_neighbours_Å": {"Rh–Zn": 2.59, "V–Rh": 2.59, "Hf–Rh": 2.7}, "neighbours": {"Hf": "8 Rh at 2.70 Å and 6 Zn (4 at 3.03 and 2 at 3.09 Å)", "V": "8 Rh at 2.59 Å and 6 Zn (4 at 3.03 and 2 at 3.09 Å)", "Rh": "2 V at 2.59 Å, 4 Zn (2 at 2.59 and 2 at 2.70 Å), 2 Hf at 2.70 Å and 5 Rh (1 at 2.92 and 4 at 3.03 Å)", "Zn1": "8 Rh at 2.59 Å, 4 V at 3.03 Å and 2 Hf at 3.09 Å", "Zn2": "8 Rh at 2.70 Å, 4 Hf at 3.03 Å and 2 V at 3.09 Å"}, "lowest_mixture_of_other_formulas": [{"formula": "HfRh2Zn", "space_group": "Fm-3m", "share_of_atoms": 0.5, "formation_energy_eV_per_atom": -0.9, "structure_is_from": "the Materials Project"}, {"formula": "VRh3Zn2", "space_group": "Cmmm", "share_of_atoms": 0.375, "formation_energy_eV_per_atom": -0.531, "structure_is_by_analogy": true}, {"formula": "VRh", "space_group": "Cmmm", "share_of_atoms": 0.125, "formation_energy_eV_per_atom": -0.442, "structure_is_from": "the Materials Project"}], "energy_above_that_mixture_meV_per_atom": 16}, "structure": {"cell": {"a": 4.291, "c": 6.19}, "sites": [["Hf", "1a", 0, 0, 0], ["V", "1d", 0.5, 0.5, 0.5], ["Rh", "4i", 0, 0.5, 0.2645], ["Zn", "1b", 0, 0, 0.5], ["Zn", "1c", 0.5, 0.5, 0]], "relaxed_in": "r²SCAN", "before_relaxation": {"source": "a calculated one from the Open Quantum Materials Database", "space_group": "P4/mmm", "cell": {"a": 4.332, "c": 6.217}, "sites": [["Hf", "1a", 0, 0, 0], ["V", "1d", 0.5, 0.5, 0.5], ["Rh", "4i", 0, 0.5, 0.2636], ["Zn", "1b", 0, 0, 0.5], ["Zn", "1c", 0.5, 0.5, 0]]}}, "notes_on_the_results": {"notes": ["The formation energy is relative to hcp Hf, bcc V, fcc Rh and hcp Zn.", "The magnetic order is undecided, since the lowest states are too close to rank with confidence."]}, "run_times": {"relaxation_and_ground_state": ["The learned potential PET-OMat, first guess at the structure, which DFT may not use (8 atoms): 8 s on 4 vCPUs (AMD EPYC).", "r²SCAN single point, 7 runs: from 7 s (8 atoms, 256 k-points, light settings) to 73 s (16 atoms, 128 k-points, spin-polarised, light settings) on 4 vCPUs (AMD EPYC), summing to 3.3 min.", "r²SCAN single point, 2 runs (spin-polarised): 31 s (16 atoms, 384 k-points) and 41 s (32 atoms, 64 k-points, light settings) on 16 vCPUs (AMD EPYC).", "r²SCAN relaxation, 3 runs (spin-polarised): from 9 s (8 atoms, 360 k-points, 6 steps) to 60 s (16 atoms, 180 k-points, 9 steps) on 16 vCPUs (AMD EPYC), summing to 2.0 min.", "r²SCAN single point, 2 runs (16 atoms, 128 k-points, spin-polarised, light settings): 76 s to 3.2 min each on 4 vCPUs (AMD EPYC).", "r²SCAN single point with band energies (8 atoms, 768 k-points, bands at 186 k-points, spin-polarised): 14 s on 16 vCPUs (AMD EPYC).", "r²SCAN single point with density of states (8 atoms, 245 k-points, 1,960-point k-mesh for the density of states, spin-polarised): 10 s on 16 vCPUs (AMD EPYC).", "r²SCAN+SOC single point with density of states (8 atoms, 245 k-points, 1,960-point k-mesh for the density of states): 37 s on 16 vCPUs (Intel Xeon).", "Together these used 99 vCPU-minutes."]}}